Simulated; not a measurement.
{"formula": "MgRh5In4", "space_group": "P4/mmm", "property": "orbital make-up of the electronic states", "method": {"name": "r²SCAN, with Löwdin's projections of the states", "program": "our DFT code", "known_error": "In our tests on 61 crystals, our DFT code and VASP agreed within 0.05 eV on a centre and 1 point on a share nine times in ten, but another choice of orbitals often changes a share by 10 to 60% of itself, and typically moves a centre by 0.1 eV, or by 0.3 for an early metal's d and 0.7 for a metal's p."}, "notes": ["Our DFT code projects the states on free atoms' orbitals, made orthogonal by Löwdin's method, and our own script averages over energy, so counts and shares are approximate.", "A shell's centre is the mean energy of the middle 80% of its filled states, over all its element's atoms, and its marks are the means around their 10% and 90% points. Its count includes its share of the bonds, so a formally empty shell has one too.", "Energies are from the Fermi level, and states are counted down to −12 eV, or −17 for In 5s and In 5p. A shell may have gaps between its marks, so its centre is a mean and needn't be a level. Weight in a distant band can pull a mark far out, and the centre too.", "Densities of states are of both spins, and are converged to about 5%, except beside narrow peaks and in dips. Those at the Fermi level are averaged over about 0.1 eV, so beside a steep edge they take in its tail.", "The rest of the states lies in shells that aren't named, such as most elements' outer s, or in no orbital, as between the atoms. Most metals' empty p shells aren't projected on, so their neighbours' counts and shares take in part of that weight.", "These states are calculated without spin–orbit coupling, which would split In 5p."], "structure": {"cell": {"a": 3.189, "c": 15.844}, "sites": [["Mg", "1a", 0, 0, 0], ["Rh", "1d", 0.5, 0.5, 0.5], ["Rh", "2h", 0.5, 0.5, 0.0974], ["Rh", "2h", 0.5, 0.5, 0.2981], ["In", "2g", 0, 0, 0.1936], ["In", "2g", 0, 0, 0.3981]], "relaxed_in": "r²SCAN", "starting_structure": "a calculated one from the Alexandria database"}, "values": {"filled_shells": {"Rh 4d": {"electrons_per_atom": 8.6, "centre_eV": -2.41, "lower_mark_eV": -4.3, "upper_mark_eV": -1.1}, "In 5s": {"electrons_per_atom": 1.0, "centre_eV": -6.92, "lower_mark_eV": -9.1, "upper_mark_eV": -4.0}, "In 5p": {"electrons_per_atom": 2.0, "centre_eV": -4.13, "lower_mark_eV": -7.7, "upper_mark_eV": -1.4}}, "states_at_the_fermi_level_per_eV_per_atom": 0.24, "mean_states_per_eV_per_atom_in_ranges_from_the_fermi_level": {"−1.5 to 0 eV": 0.68, "−0.3 to 0 eV": 0.23, "0 to 0.3 eV": 0.34, "0 to 1.5 eV": 0.41}, "shares_at_the_fermi_level_percent": {"Rh 4d": 66, "In 5p": 23, "In 5s": 2, "the rest": 10}, "states_at_the_fermi_level_per_eV_per_atom_of_its_element": {"Rh 4d": 0.31, "In 5s": 0.011, "In 5p": 0.14}}, "ground_state": {"method": "r²SCAN", "program": "our DFT code", "energy_above_hull_meV_per_atom": 30, "magnetic_order": "none"}, "notes_on_the_results": {"notes": ["Within 1.5 eV of the Fermi level the density of states, per eV and atom and averaged over about 0.1 eV, is highest (2.03) at the lower end of that range. Within 1.5 eV of the Fermi level it is lowest (0.22) at −0.10 eV."]}, "run_times": {"this_property": ["Our DFT code, r²SCAN single point with density of states (10 atoms, 363 k-points, 2,205-point k-mesh for the density of states): 14 s on 16 vCPUs (AMD EPYC)."]}}